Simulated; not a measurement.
{"title": "The resistivity that dilute Al adds to ZrSi2", "method": "Plane-wave PAW DFT in our DFT code, at 570 eV with a Fermi–Dirac smearing of 0.1 eV. In a small cell of 72 sites, r²SCAN relaxed each defect from one or more shaken starts with no symmetry, and the lowest end was searched for lower electronic and magnetic states in each functional but LAK, which is run without spin, and only where r²SCAN finds no moment. A moment that gains under 0.01 eV is dropped. That form, and up to two within 0.2 eV of it, were then relaxed with their symmetry held in a large cell of 216 sites at the crystal's own lattice, which chose between them. The resistivity is that of a lone defect in the infinite metal, to all orders in the large cell's self-consistent potential (on 3×3×3 k-points), and is averaged over its equivalent sites and orientations. One at.% is one defect for each 100 of the crystal's atoms. PBEsol, RPBE and LAK take the same structure, scaled to their own volume of the crystal. It's the cold, dilute limit, with no phonons, clusters or Kondo effect, and with no spin–orbit coupling unless that is named.", "our tests": "In our r²SCAN tests on about ten symmetric defects in six good metals, a denser mesh or a smearing of 0.04 eV changed the resistivity by at most 2%, and a cell of half the size by at most 4% (or 5% for one very weak scatterer). On 28 impurities' places, about twice as many fresh starts of the same kinds found nothing lower by more than about 0.01 eV, but other kinds of start often did. The functionals' spread is no bound on the error. Where H, B, C, N, O, F, P, S, Cl or Ar stands for a host atom, it was also searched from farther off that site. That found a lower form or pair at about one site in five, as their records say. Other guests had that search only in a few roomy hosts. About 600 of the searched sites also had a wider search in VASP, which led to a still lower form or pair at about 4% of them, so some of the rest probably have one too.", "lab check": "This method passed its lab check on elemental metals. The main method differed from the measured residual resistivities of 67 solutes and vacancies, in 12 elemental metals, by 30% on average, where our limit for passing is 35%. The 6 vacancies were off by a factor of 1.6 on average (5 too high), and the 12 solutes in cobalt by a factor of 1.6 on average (11 too low). The worst was a magnetic solute, too low by a factor of 4.9 in r²SCAN, but within a quarter in three other functionals. The main method differed from 6 less certain values, among them Ru's only two, by a factor of 2.3 on average. We found no measurement for Rh, Ir or a compound.", "host": {"formula": "ZrSi2", "structure": "C49", "space group": "Cmcm (63)", "a, b and c in r²SCAN, Å": [3.689, 14.871, 3.665]}, "defects": [{"defect": "Al on the Zr site", "the added resistivity in the dilute limit, in µΩ·cm per at.%, as a mean over directions": {"r²SCAN": 40.1, "PBEsol": 43.5, "RPBE": 45.4, "LAK": 42.0}, "the methods' range, as % of their mean": 12, "that resistivity along each axis, in r²SCAN": {"a": 31.0, "b": 66.9, "c": 22.3}, "that resistivity from the small cell, in r²SCAN": {"relaxed": 38.7, "with the host's atoms left on their sites": 32.0}, "the relaxed defect, in r²SCAN": {"nearest atoms' distances from it, Å (and those of their sites in the perfect crystal)": ["2 Si at 2.62 (2.60)", "2 Si at 2.63 (2.60)", "4 Si at 2.76 (2.83)", "2 Si at 3.21 (3.23)"], "largest move of a host atom, Å": 0.07, "distance from the site's middle, Å": 0.3, "swelling of the crystal at a fixed number of sites, Å³, from the stress": -0.9, "Bader charge, e": 1.8, "host atoms' median Bader charges, e": {"Zr": 1.44}}, "search": {"starts": 1}}, {"defect": "Al on the Si site 4c (number 1)", "the added resistivity in the dilute limit, in µΩ·cm per at.%, as a mean over directions": {"r²SCAN": 3.5, "PBEsol": 3.29, "RPBE": 3.33, "LAK": 3.67}, "the methods' range, as % of their mean": 11, "that resistivity along each axis, in r²SCAN": {"a": 2.89, "b": 5.28, "c": 2.33}, "that resistivity from the small cell, in r²SCAN": {"relaxed": 3.89, "with the host's atoms left on their sites": 3.05}, "the relaxed defect, in r²SCAN": {"nearest atoms' distances from it, Å (and those of their sites in the perfect crystal)": ["2 Si at 2.47 (2.52)", "4 Zr at 2.74 (2.67)"], "largest move of a host atom, Å": 0.07, "distance from the site's middle, Å": 0.2, "swelling of the crystal at a fixed number of sites, Å³, from the stress": 2.8, "Bader charge, e": 0.56, "host atoms' median Bader charges, e": {"Zr": 1.44}}, "search": {"starts": 1}}, {"defect": "Al on the Si site 4c (number 2)", "the added resistivity in the dilute limit, in µΩ·cm per at.%, as a mean over directions": {"r²SCAN": 4.16, "PBEsol": 3.74, "RPBE": 4.16, "LAK": 4.52}, "the methods' range, as % of their mean": 19, "that resistivity along each axis, in r²SCAN": {"a": 2.36, "b": 8.59, "c": 1.53}, "that resistivity from the small cell, in r²SCAN": {"relaxed": 4.33, "with the host's atoms left on their sites": 3.46}, "the relaxed defect, in r²SCAN": {"nearest atoms' distances from it, Å (and those of their sites in the perfect crystal)": ["4 Si at 2.62 (2.60)", "2 Zr at 2.87 (2.82)", "2 Zr at 2.88 (2.83)"], "largest move of a host atom, Å": 0.05, "swelling of the crystal at a fixed number of sites, Å³, from the stress": 2.4, "Bader charge, e": 0.9, "host atoms' median Bader charges, e": {"Zr": 1.44}}, "search": {"starts": 1}}], "where it sits": {"about": "Each place's energy over the lowest one's, in eV, with any host atom that it replaces returned to the crystal. Vibrations are left out, and this doesn't say how much dissolves. The energies depend on the host's chemical potentials, and are given at the two outer bounds, where one of its own point defects costs nothing. A compound that forms a second phase first can stop an eV or more short of either. A functional is left out if those defects lack it, or if in it they would form by themselves. A place that is lowest at both bounds is lowest at any composition, and otherwise these don't settle it.", "at the bound that is rich in Zr": {"on the Zr site": {"r²SCAN": 4.48, "PBEsol": 5.03, "RPBE": 4.23}, "on the Si site 4c (number 1)": {"r²SCAN": 0.28, "PBEsol": 0.3, "RPBE": 0.28}, "on the Si site 4c (number 2)": {"r²SCAN": 0.0, "PBEsol": 0.0, "RPBE": 0.0}}, "at the bound that is rich in Si": {"on the Zr site": {"r²SCAN": 0.0, "PBEsol": 0.0, "RPBE": 0.0}, "on the Si site 4c (number 1)": {"r²SCAN": 0.5, "PBEsol": 0.75, "RPBE": 0.48}, "on the Si site 4c (number 2)": {"r²SCAN": 0.22, "PBEsol": 0.45, "RPBE": 0.2}}, "halfway between those": {"on the Zr site": {"r²SCAN": 2.13, "PBEsol": 2.29, "RPBE": 2.02}, "on the Si site 4c (number 1)": {"r²SCAN": 0.28, "PBEsol": 0.3, "RPBE": 0.28}, "on the Si site 4c (number 2)": {"r²SCAN": 0.0, "PBEsol": 0.0, "RPBE": 0.0}}}, "series": ["The resistivity of Al in place of an atom in conductors for wiring", "The resistivity of foreign atoms on the Zr site of ZrSi2", "The resistivity of foreign atoms on the Si site 4c (number 1) of ZrSi2", "The resistivity of foreign atoms on the Si site 4c (number 2) of ZrSi2"], "structures, in r²SCAN": {"crystal": {"primitive vectors, Å": [[0.0, 0.0, -3.6654], [-3.6887, 0.0, 0.0], [-1.8443, 7.4354, 0.0]], "atoms, Å": ["Zr -3.6887 1.575 -0.9164", "Zr -1.8443 5.8604 -2.7491", "Si -1.8443 0.7683 -2.7491", "Si -3.6887 6.6671 -0.9164", "Si -1.8443 3.7137 -0.9164", "Si -3.6887 3.7217 -2.7491"], "supercell, in primitive vectors": [[-3, 3, 0], [3, 3, 0], [-3, 1, -2]]}, "Al on the Zr site": {"place in the crystal, Å": [-3.689, 1.575, -0.916], "nearest atoms, from there": ["Al 0 0.302 0", "Si -1.789 -0.795 1.793", "Si 1.789 -0.795 -1.793", "Si -1.789 -0.795 -1.793", "Si 1.789 -0.795 1.793", "Si 1.863 2.149 0", "Si -1.863 2.149 0", "Si 0 2.17 -1.856", "Si 0 2.17 1.856", "Si 1.817 -2.342 0", "Si -1.817 -2.342 0", "Zr 0 0.006 -3.656", "Zr 0 0.006 3.656", "Zr 0 -3.169 -1.848", "Zr 0 -3.169 1.848", "Zr -3.688 0.005 0", "Zr 3.688 0.005 0", "Si 1.849 2.137 -3.67", "Si -1.849 2.137 3.67", "Si -1.849 2.137 -3.67", "Si 1.849 2.137 3.67", "Si -3.697 2.145 1.834", "Si -3.697 2.145 -1.834", "Si 3.697 2.145 -1.834", "Si 3.697 2.145 1.834"]}, "Al on the Si site 4c (number 1)": {"place in the crystal, Å": [-1.844, 0.768, -2.749], "nearest atoms, from there": ["Al 0 0.2 0", "Si 0 -1.468 1.815", "Si 0 -1.468 -1.815", "Zr 1.887 0.808 -1.889", "Zr -1.887 0.808 -1.889", "Zr -1.887 0.808 1.889", "Zr 1.887 0.808 1.889", "Zr 1.846 -2.337 0", "Zr -1.846 -2.337 0", "Si 0 2.921 -1.838", "Si 0 2.921 1.838", "Si -1.846 2.924 0", "Si 1.846 2.924 0", "Si -3.674 -0.004 0", "Si 3.674 -0.004 0", "Si 0 0.002 -3.679", "Si 0 0.002 3.679", "Si 3.689 -1.536 1.837", "Si -3.689 -1.536 1.837", "Si 3.689 -1.536 -1.837", "Si -3.689 -1.536 -1.837", "Si 0 -4.477 0", "Zr 1.839 -2.339 3.667", "Zr 1.839 -2.339 -3.667", "Zr -1.839 -2.339 -3.667", "Zr -1.839 -2.339 3.667"]}, "Al on the Si site 4c (number 2)": {"place in the crystal, Å": [-1.844, 3.714, -0.916], "nearest atoms, from there": ["Al 0 0.002 0", "Si -1.858 0.01 -1.844", "Si 1.858 0.01 -1.844", "Si 1.858 0.01 1.844", "Si -1.858 0.01 1.844", "Zr -1.887 -2.168 0", "Zr 1.887 -2.168 0", "Zr 0 2.177 -1.878", "Zr 0 2.177 1.878", "Si 0 -2.897 -1.817", "Si 0 -2.897 1.817", "Si -1.824 2.908 0", "Si 1.824 2.908 0", "Si 0 0 -3.671", "Si 0 0 3.671", "Si -3.694 0 0", "Si 3.694 0 0", "Si 0 -4.462 0", "Zr 1.849 -2.141 -3.672", "Zr -1.849 -2.141 -3.672", "Zr 1.849 -2.141 3.672", "Zr -1.849 -2.141 3.672", "Zr -3.696 2.151 1.834", "Zr -3.696 2.151 -1.834", "Zr 3.696 2.151 -1.834", "Zr 3.696 2.151 1.834"]}}, "run_times": ["r²SCAN relaxation of the perfect crystal in our DFT code (6 atoms): 23 s on 8 vCPUs (AMD EPYC).", "r²SCAN relaxations from several starts, without symmetry, in our DFT code, 3 runs (72 atoms): 254 to 514 s each on 16 vCPUs (AMD EPYC, Intel Xeon 6975P-C).", "r²SCAN search for lower electronic states in our DFT code, 3 runs (72 atoms): 283 to 1,345 s each on 16 vCPUs (AMD EPYC, Intel Xeon, Intel Xeon 6975P-C).", "PBEsol stresses of the perfect crystal, for its volume, in our DFT code (6 atoms): 41 s on 8 vCPUs (AMD EPYC).", "PBEsol search for lower electronic states in our DFT code, 3 runs (72 atoms): 245 to 297 s each on 16 vCPUs (AMD EPYC 9755, Intel Xeon 6975P-C).", "RPBE stresses of the perfect crystal, for its volume, in our DFT code (6 atoms): 40 s on 8 vCPUs (AMD EPYC).", "RPBE search for lower electronic states in our DFT code, 3 runs (72 atoms): 296 to 472 s each on 16 vCPUs (AMD EPYC 9755, Intel Xeon Platinum 8259CL).", "r²SCAN relaxation in our DFT code, 3 runs (216 atoms): 503 to 725 s each on 16 vCPUs (AMD EPYC 9755, Intel Xeon).", "r²SCAN residual resistivity in our DFT code, 9 runs (72 to 216 atoms): 123 to 993 s each on 16 vCPUs (AMD EPYC, AMD EPYC 9755, Intel Xeon, Intel Xeon 6975P-C).", "PBEsol residual resistivity in our DFT code, 3 runs (216 atoms): 339 to 391 s each on 16 vCPUs (AMD EPYC, Intel Xeon).", "RPBE residual resistivity in our DFT code, 3 runs (216 atoms): 426 to 590 s each on 16 vCPUs (AMD EPYC 9R45, Intel Xeon 6975P-C).", "LAK stresses of the perfect crystal, for its volume, in our DFT code (6 atoms): 53 s on 8 vCPUs (AMD EPYC).", "LAK residual resistivity in our DFT code, 3 runs (216 atoms): 359 to 756 s each on 16 vCPUs (AMD EPYC, Intel Xeon).", "r²SCAN single point on the perfect supercell in our DFT code, 2 runs (72 to 216 atoms): 11 to 47 s each on 16 vCPUs (AMD EPYC).", "PBEsol single point on the perfect supercell in our DFT code (216 atoms): 28 s on 16 vCPUs (AMD EPYC).", "RPBE single point on the perfect supercell in our DFT code (216 atoms): 35 s on 16 vCPUs (AMD EPYC).", "r²SCAN stresses of the perfect crystal, for its volume, in our DFT code (6 atoms): 48 s on 8 vCPUs (AMD EPYC)."]}